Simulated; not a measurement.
{"formula": "C12H10BiBr3N2", "space_group": "P-1", "property": "orbital make-up of the electronic states", "method": {"name": "r²SCAN+rVV10, with Löwdin's projections of the states", "program": "our DFT code", "known_error": "In our tests on 61 crystals, our DFT code and VASP agreed within 0.05 eV on a centre and 1 point on a share nine times in ten, but another choice of orbitals often changes a share by 10 to 60% of itself, and typically moves a centre by 0.1 eV, or by 0.3 for an early metal's d and 0.7 for a metal's p."}, "notes": ["Our DFT code projects the states on free atoms' orbitals, made orthogonal by Löwdin's method, and our own script averages over energy, so counts and shares are approximate.", "A shell's centre is the mean energy of the middle 80% of its filled states, over all its element's atoms, and its marks are the means around their 10% and 90% points. Its count includes its share of the bonds, so a formally empty shell has one too.", "Energies are from the valence-band top, and states are counted down to −12 eV, or −17 for Bi 6s. A shell may have gaps between its marks, so its centre is a mean and needn't be a level. Weight in a distant band can pull a mark far out, and the centre too.", "The shares of the highest filled and the lowest empty state are means over any states that are degenerate with them. Those within 0.3 eV can differ, since a flatter band nearby can outweigh that state.", "The rest of the states lies in shells that aren't named, such as most elements' outer s, or in no orbital, as between the atoms.", "These states are calculated without spin–orbit coupling, which would split Bi 6p and Br 4p."], "caution": "Some of these results are doubtful; see the notes after them.", "values": {"filled_shells": {"N 2p": {"electrons_per_atom": 3.6, "centre_eV": -4.62, "lower_mark_eV": -10.2, "upper_mark_eV": -1.2}, "H 1s": {"electrons_per_atom": 0.7, "centre_eV": -5.93, "lower_mark_eV": -10.1, "upper_mark_eV": -3.2}, "C 2p": {"electrons_per_atom": 2.8, "centre_eV": -5.03, "lower_mark_eV": -9.8, "upper_mark_eV": -1.2}, "Bi 6s": {"electrons_per_atom": 2.0, "centre_eV": -9.09, "lower_mark_eV": -12.5, "upper_mark_eV": -1.6}, "Bi 6p": {"electrons_per_atom": 1.7, "centre_eV": -2.95, "lower_mark_eV": -4.8, "upper_mark_eV": -2.2}, "Br 4p": {"electrons_per_atom": 5.5, "centre_eV": -1.3, "lower_mark_eV": -3.0, "upper_mark_eV": -0.4}}, "shares_within_0.3_eV_of_the_valence_band_top_percent": {"Br 4p": 58, "C 2p": 21, "N 2p": 10, "Bi 6s": 8, "Bi 6p": 1, "H 1s": 1, "the rest": 3}, "shares_within_0.3_eV_of_the_conduction_band_bottom_percent": {"C 2p": 75, "N 2p": 19, "Br 4p": 2, "Bi 6p": 1, "the rest": 3}, "shares_of_the_highest_filled_state_percent": {"Br 4p": 58, "C 2p": 20, "Bi 6s": 10, "N 2p": 8, "Bi 6p": 1, "H 1s": 1, "the rest": 3}, "shares_of_the_lowest_empty_state_percent": {"C 2p": 76, "N 2p": 20, "the rest": 3}}, "structure": {"cell": {"a": 9.042, "b": 9.17, "c": 10.034, "alpha": 77.6, "beta": 65.06, "gamma": 75.39}, "sites": [["N", "2i", 0.0991, 0.1455, 0.2057], ["N", "2i", 0.2596, 0.227, 0.7429], ["H", "2i", 0.0568, 0.6744, 0.8584], ["H", "2i", 0.0992, 0.5201, 0.1286], ["H", "2i", 0.1686, 0.3913, 0.606], ["H", "2i", 0.2646, 0.98, 0.2729], ["H", "2i", 0.3203, 0.5834, 0.6027], ["H", "2i", 0.3292, 0.5835, 0.1434], ["H", "2i", 0.3654, 0.0767, 0.8777], ["H", "2i", 0.4314, 0.1573, 0.2685], ["H", "2i", 0.472, 0.7476, 0.1162], ["H", "2i", 0.509, 0.338, 0.3131], ["C", "2i", 0.0531, 0.2938, 0.1674], ["C", "2i", 0.14, 0.4011, 0.1606], ["C", "2i", 0.2336, 0.1005, 0.2395], ["C", "2i", 0.2493, 0.3655, 0.6664], ["C", "2i", 0.2793, 0.3564, 0.1979], ["C", "2i", 0.3258, 0.2009, 0.2374], ["C", "2i", 0.3346, 0.4719, 0.6647], ["C", "2i", 0.3599, 0.1901, 0.8175], ["C", "2i", 0.3654, 0.4715, 0.1953], ["C", "2i", 0.4376, 0.4362, 0.744], ["C", "2i", 0.4503, 0.2893, 0.8205], ["C", "2i", 0.4775, 0.4488, 0.2564], ["Bi", "2i", 0.0812, 0.0422, 0.7582], ["Br", "2i", 0.0534, 0.7502, 0.4162], ["Br", "2i", 0.2061, 0.8257, 0.978], ["Br", "2i", 0.3334, 0.8928, 0.5422]], "relaxed_in": "r²SCAN+rVV10", "starting_structure": "a measured one from the Crystallography Open Database"}, "ground_state": {"method": "r²SCAN+rVV10", "program": "our DFT code", "energy_above_hull_meV_per_atom": 207, "magnetic_order": "none"}, "notes_on_the_results": {"notes": ["What a shell has below the lowest energy that is counted, as in the 2s bands of N, O and F, is left out, so its count can be short. That limit may run through a band here, so the marks and centres of N 2p and H 1s may depend on it.", "The remaining notes are on the crystal's structure and ground state.", "Spin–orbit coupling narrows the gap in r²SCAN+rVV10 little, if at all. In our tests on such compounds of Pb, Bi or Po, that gap was typically 20 to 30% narrower than HSE06's, which may itself be too wide."]}, "run_times": {"this_property": ["Our DFT code, r²SCAN+rVV10 single point with density of states (56 atoms, 3×3×3 k-mesh, 294-point k-mesh for the density of states): 3.6 min on 16 vCPUs (AMD EPYC)."]}}